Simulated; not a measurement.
{"formula": "BaPt2S3", "space_group": "P4_12_12", "property": "band gap", "method": {"name": "HSE06, without phonons or spin–orbit coupling, but for the values that name the coupling", "program": "dft", "known_error": "In our tests on nine compounds of Pd, Pt or Ir without moments, none an oxide, fluoride or chloride, HSE06 missed the measured gap by 0.3 eV on average, either way."}, "notes": ["The change that spin–orbit coupling makes to the gap is from HSE06 made self-consistent with it."], "values": {"band_gap_eV": 2.32, "gap_type": "indirect", "valence_top_at": "R", "conduction_bottom_at": "Γ", "least_direct_gap_eV": 2.38, "least_direct_gap_at": "Γ", "band_gap_with_spin_orbit_eV": 2.3, "least_direct_gap_with_spin_orbit_eV": 2.38}, "structure": {"cell": {"a": 11.127, "c": 13.214}, "sites": [["Ba", "4a", 0.1057, 0.1057, 0], ["Ba", "8b", 0.1015, 0.6777, 0.9983], ["Pt", "4a", 0.3865, 0.3865, 0], ["Pt", "4a", 0.6108, 0.6108, 0], ["Pt", "8b", 0.0399, 0.3652, 0.1164], ["Pt", "8b", 0.1426, 0.2309, 0.3679], ["S", "4a", 0.9018, 0.9018, 0], ["S", "8b", 0.0946, 0.0984, 0.761], ["S", "8b", 0.105, 0.6756, 0.2314], ["S", "8b", 0.1118, 0.6801, 0.731], ["S", "8b", 0.1141, 0.6786, 0.4978]], "relaxed_in": "r²SCAN", "starting_structure": "a calculated one from the Materials Project"}, "ground_state": {"method": "r²SCAN", "program": "dft", "energy_above_hull_meV_per_atom": 0, "band_gap_eV": 1.57, "band_gap_with_spin_orbit_eV": 1.54, "magnetic_order": "none"}, "run_times": {"this_property": ["HSE06 single point (72 atoms, 4 k-points): 50 s on 32 vCPUs (AMD EPYC).", "HSE06+SOC single point (72 atoms, 4 k-points): 5.6 min on 32 vCPUs (AMD EPYC).", "Together these used 3.4 vCPU-hours."]}}